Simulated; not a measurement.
{"reaction": "[BH2I]2 → 2 BH2I", "what": "Splitting the dimer of iodoborane, in the gas", "about": "Each species is calculated as one uncharged molecule in vacuum, in its lowest form found, whatever its form in a real solid, liquid or vapour. Molecules are chosen to fill series, and some have never been made.", "series": ["Splitting the dimer of MH2I, in the gas", "Splitting the dimer of BIZ2, in the gas", "Splitting the dimer of BH2Z, in the gas"], "method": {"program": "The DFT code, in Gaussian basis sets, with all electrons and scalar relativity (X2C).", "structures": "Shapes, conformers and spins were searched with the learned potential OrbMol-v2. The lowest few of each spin were then relaxed in PBE0-D3(BJ), which also gave the harmonic vibrations. That used x2c-TZVPPall on C and H, and the energies' basis on other atoms.", "energies": "Single points on those structures, each with a search for lower electronic states, in x2c-TZVPPall (quadruple zeta from K on) with added diffuse functions, and with no counterpoise correction. Open shells are unrestricted, and so is a singlet where that lowers it. Each species has the spin that is lowest in ωB97M-V, which is the main method. ωB97M(2) is a double hybrid.", "CCSD(T)": "On restricted Hartree–Fock orbitals, in x2c-TZVPPall, plus MP2's change on going to x2c-QZVPPall with added diffuse functions. Hf to Hg instead have cc-pwCVTZ-PP and cc-pwCVQZ-PP, with core potentials. The valence is correlated, with any shells just under it, and the rest is frozen. It isn't extrapolated to a complete basis.", "thermal_terms": "An ideal gas at 1 bar, of rigid rotors with PBE0-D3(BJ)'s unscaled harmonic vibrations. The entropy of modes under about 100 cm⁻¹ is damped by Grimme's formula. Only one conformer counts, so entropies and free energies of floppy molecules are rough. All the methods share these terms, and the spin–orbit shift.", "charges_and_bond_orders": "Intrinsic charges and spin populations come from the DFT code's own form of intrinsic atomic orbitals, and bond orders are Wiberg–Mayer indices in similar orbitals.", "spin_orbit_coupling": "Its shift is that of self-consistent two-component PBE0, in a triple-zeta basis with spin–orbit core potentials on heavy atoms. A light degenerate radical has its first-order lowering instead, and a free F, Cl or Br atom has its hydride's shift plus that lowering (an atom's from the DFT code's built-in PBE atom)."}, "check_against_measurements": "This reaction counts as unchecked, as the check had too few cases like it. On 20 measured enthalpies of splitting dimers (halides of Li, Na, K, Al, Ga, In, Sn and Fe, and Al2Me6), ωB97M-V is off by a mean of 5 kJ/mol (3.1%), and passes the marks that were set beforehand.", "check_of_the_search": "Of 139 random reactions that were searched again, with 2.5 times the effort and other random starts, 0 of 263 species and 2 of 32 saddles came out over 4 kJ/mol lower. The largest fall in a barrier was 41 kJ/mol (13%). The reaction enthalpies moved by a mean of 0.1 kJ/mol (0.04%). That leaves out 1 whose repeat hadn't ended.", "products_less_reactants": {"enthalpy_at_298_K_kJ_per_mol": {"ωB97M-V": 104.6, "PBE0-D3(BJ)": 127.1, "r²SCAN-D4": 118.1, "ωB97M(2)": 105.8, "CCSD(T)": 101.0}, "agreement": "The 5 values agree on its sign. They span 26 kJ/mol, or 25% of ωB97M-V's.", "its_parts_kJ_per_mol": {"ωB97M-V electronic energy": 118.5, "spin–orbit shift": 0.1, "PBE0-D3(BJ) zero-point energy": -18.8, "heating to 298 K": 4.8}, "PBE0-D3(BJ)_entropy_at_298_K_J_per_mol_K": 171, "ωB97M-V_Gibbs_energy_at_1_bar_kJ_per_mol": {"298 K": 54, "500 K": 18, "700 K": -18}, "D3(BJ)_dispersion's_part_of_PBE0's_value_kJ_per_mol": 11.5}, "ceilings_on_the_rate": {"method": "A rough ceiling, as no path was searched: the equilibrium constant, times the rate at which the two products would rejoin if every collision of hard spheres 5 Å across did so, and at most kT/h. A barrier to rejoining, a change of spin or the need to line up makes the real rate lower, perhaps by powers of ten. It's the forward rate alone, in the high-pressure limit, so a small molecule at a reactor's pressure can be far slower, and a surface far faster. The rates aren't checked against measurements, and an error of 10 kJ/mol changes one 8-fold at 300 °C. The methods share their entropies, whose error can be tenfold too, and isn't in the spread.", "200 °C": {"log10_of_the_rate_per_s": {"ωB97M-V": 6.9, "PBE0-D3(BJ)": 4.4, "r²SCAN-D4": 5.4, "ωB97M(2)": 6.7, "CCSD(T)": 7.3}, "spread_across_methods_in_powers_of_ten": 2.9, "in_ωB97M-V": {"set_by": "the products' parting", "ΔH_kJ_per_mol": 105, "log10_of_the_prefactor_of_exp(−ΔH/RT)_per_s": 18.4}}, "300 °C": {"log10_of_the_rate_per_s": {"ωB97M-V": 8.9, "PBE0-D3(BJ)": 6.8, "r²SCAN-D4": 7.6, "ωB97M(2)": 8.8, "CCSD(T)": 9.2}, "spread_across_methods_in_powers_of_ten": 2.4, "in_ωB97M-V": {"set_by": "the products' parting", "ΔH_kJ_per_mol": 104, "log10_of_the_prefactor_of_exp(−ΔH/RT)_per_s": 18.4}}, "400 °C": {"log10_of_the_rate_per_s": {"ωB97M-V": 10.3, "PBE0-D3(BJ)": 8.5, "r²SCAN-D4": 9.2, "ωB97M(2)": 10.2, "CCSD(T)": 10.6}, "spread_across_methods_in_powers_of_ten": 2.0, "in_ωB97M-V": {"set_by": "the products' parting", "ΔH_kJ_per_mol": 104, "log10_of_the_prefactor_of_exp(−ΔH/RT)_per_s": 18.3}}}, "species": [{"species": "[BH2I]2", "name": "iodoborane dimer", "formula": "H4B2I2", "spin": "singlet", "starts_relaxed": {"by the learned potential": 48, "by DFT, until clearly higher": 4}, "in_PBE0-D3(BJ)": {"bonds_to_the_centre": [{"ligand": "H", "count": 2, "binds": "bridging", "distances_Å": {"B–H": [1.32, 1.32]}, "sum_of_those_bonds'_orders": 0.91, "ligand's_intrinsic_charge_e": 0.19}, {"ligand": "H", "count": 2, "distances_Å": {"B–H": 1.186}, "bond_order": 0.95, "relaxed_force_constant_N_per_m": 392, "ligand's_intrinsic_charge_e": 0.07}, {"ligand": "I", "count": 2, "distances_Å": {"B–I": 2.136}, "bond_order": 1.15, "relaxed_force_constant_N_per_m": 222, "ligand's_intrinsic_charge_e": 0.02}], "angles_degrees": {"H–B–H": [97, 109], "H–B–I": [111, 119]}, "distance_between_the_centres_Å": 1.75, "bond_order_between_the_centres": 0.66, "centre's_charge_e": {"intrinsic": -0.29, "Bader": 1.5}, "dipole_moment_D": 1.23, "highest_filled_level_eV": -7.48, "orbital_gap_eV": 5.84, "zero_point_energy_kJ_per_mol": 124.3, "entropy_at_298_K_J_per_mol_K": 336, "strongest_harmonic_infrared_bands_[cm⁻¹,km/mol]": [[598, 57], [1014, 233], [1036, 47], [1623, 830], [2694, 82]], "atoms_Å": "B 0.000 0.000 0.000; H 0.066 0.120 -1.313; H -0.028 1.085 0.478; I -1.498 -1.421 0.548; B 1.297 -0.319 -1.131; H 1.206 -0.506 0.172; H 2.052 0.573 -1.334; I 1.589 -2.181 -2.137"}}, {"species": "BH2I", "name": "iodoborane", "formula": "H2BI", "spin": "singlet", "starts_relaxed": {"by the learned potential": 16, "by DFT, until clearly higher": 3}, "in_PBE0-D3(BJ)": {"bonds_to_the_centre": [{"ligand": "H", "count": 2, "distances_Å": {"B–H": 1.187}, "bond_order": 0.98, "relaxed_force_constant_N_per_m": 392, "ligand's_intrinsic_charge_e": 0.04}, {"ligand": "I", "count": 1, "distances_Å": {"B–I": 2.1}, "bond_order": 1.42, "relaxed_force_constant_N_per_m": 244, "ligand's_intrinsic_charge_e": 0.09}], "angles_degrees": {"H–B–H": [125], "H–B–I": [118]}, "centre's_charge_e": {"intrinsic": -0.18, "Bader": 1.59}, "dipole_moment_D": 0.41, "highest_filled_level_eV": -7.59, "orbital_gap_eV": 5.37, "zero_point_energy_kJ_per_mol": 52.8, "entropy_at_298_K_J_per_mol_K": 254, "strongest_harmonic_infrared_bands_[cm⁻¹,km/mol]": [[608, 41], [927, 12], [1163, 104], [2623, 94], [2750, 51]], "atoms_Å": "B 0.000 0.000 0.000; H 0.281 -0.748 -0.878; H 0.011 1.183 -0.094; I -0.555 -0.828 1.848"}}], "notes_on_the_results": {"remarks": ["The dimer is bridged by 2 H."]}, "run_times": ["search over shapes, conformers and spins, with the learned potential OrbMol-v2, 2 runs (4 to 8 atoms): 11 to 29 s each on 4 vCPUs (AMD EPYC).", "PBE0-D3(BJ) relaxations and vibrations, in the DFT code, 2 runs (4 to 8 atoms): 68 to 358 s each on 4 vCPUs (AMD EPYC).", "single points in four functionals, with PBE0's charges and bond orders, in the DFT code, 2 runs (4 to 8 atoms): 32 to 99 s each on 4 vCPUs (AMD EPYC).", "PBE0 single points without and with spin–orbit coupling, in the DFT code, 2 runs (4 to 8 atoms): 5 to 9 s each on 4 vCPUs (AMD EPYC).", "CCSD(T) in a triple-zeta basis, and MP2 in a quadruple-zeta one, in the DFT code (8 atoms): 26 s on 16 vCPUs (AMD EPYC).", "CCSD(T) in a triple-zeta basis, and MP2 in a quadruple-zeta one, in the DFT code (4 atoms): 11 s on 4 vCPUs (AMD EPYC)."]}